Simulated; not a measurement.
{"formula": "Co3W(PO4)6", "space_group": "P1", "property": "band gap", "method": {"name": "HSE06, without phonons or spin–orbit coupling", "program": "dft", "known_error": "In our tests on 44 magnetic insulators of 3d metals, HSE06 missed the measured gap, mostly an edge of absorption, by 0.7 eV on average, and was usually too wide."}, "notes": ["The least direct gap is taken within one spin.", "HSE06's band edges were sought on its k-mesh, at points where the ground state's bands lie at or near their edges, and where its own levels pointed to a narrower gap. So a place that symmetry doesn't fix is usually taken from those bands, and is only rough.", "HSE06 can hold up moments and open a false gap in a compound that is really a metal, as many with one d electron or a mixed valence are.", "HSE06 with spin–orbit coupling isn't set up here for magnets.", "Spin–orbit coupling, which is left out, may change this gap.", "Coordinates of k are in the reciprocal axes of the conventional cell.", "The remaining notes are on the crystal's structure and ground state.", "r²SCAN+U can choose the wrong magnetic order, or give one to a crystal that really has none.", "With a U, an order of the d orbitals can distort a crystal far more than it really does."], "caution": "The crystal's structure or ground state is in some doubt; see the notes after the results.", "structure": {"cell": {"a": 8.41, "b": 8.426, "c": 8.687, "alpha": 89.92, "beta": 61.41, "gamma": 60.18}, "sites": [["Co", "1a", 0, 0, 0], ["Co", "1a", 0.0081, 0.4937, 0.4906], ["Co", "1a", 0.4323, 0.783, 0.3496], ["W", "1a", 0.4399, 0.279, 0.8412], ["P", "1a", 0.2108, 0.6778, 0.1789], ["P", "1a", 0.223, 0.6071, 0.664], ["P", "1a", 0.4996, 0.1069, 0.178], ["P", "1a", 0.5046, 0.8837, 0.6681], ["P", "1a", 0.9293, 0.3933, 0.1785], ["P", "1a", 0.9432, 0.1723, 0.6701], ["O", "1a", 0.0452, 0.6508, 0.3347], ["O", "1a", 0.0485, 0.6237, 0.6421], ["O", "1a", 0.0852, 0.871, 0.155], ["O", "1a", 0.107, 0.7612, 0.8398], ["O", "1a", 0.11, 0.9868, 0.5137], ["O", "1a", 0.1568, 0.3279, 0.9992], ["O", "1a", 0.2931, 0.9477, 0.8465], ["O", "1a", 0.333, 0.294, 0.336], ["O", "1a", 0.336, 0.5152, 0.9971], ["O", "1a", 0.3467, 0.4089, 0.6948], ["O", "1a", 0.3838, 0.6599, 0.2068], ["O", "1a", 0.4036, 0.6107, 0.5021], ["O", "1a", 0.4543, 0.954, 0.1961], ["O", "1a", 0.4828, 0.8931, 0.5029], ["O", "1a", 0.5236, 0.1493, 0.9956], ["O", "1a", 0.5459, 0.0446, 0.6912], ["O", "1a", 0.6899, 0.6925, 0.6437], ["O", "1a", 0.7151, 0.2437, 0.6979], ["O", "1a", 0.7156, 0.0341, 0.1612], ["O", "1a", 0.7611, 0.5918, 0.1936], ["O", "1a", 0.8746, 0.2505, 0.1598], ["O", "1a", 0.9146, 0.1442, 0.8531], ["O", "1a", 0.9575, 0.376, 0.339], ["O", "1a", 0.9787, 0.3333, 0.6403]], "relaxed_in": "r²SCAN+U (U = 2.3 eV on Co and 3 eV on W)", "starting_structure": "a calculated one from the Materials Project"}, "values": {"band_gap_eV": 0.39, "gap_type": "indirect", "valence_top_at": "zone-boundary point k = (0, 0, 0.5)", "conduction_bottom_at": "Γ", "least_direct_gap_eV": 0.43, "least_direct_gap_at": "near k = (0.17, 0.31, 0.5)", "band_gap_with_spin_orbit_eV": null, "sizes_of_the_largest_moments_within_atomic_spheres_μB": {"Co": 3.18, "O": 0.4}}, "ground_state": {"method": "r²SCAN+U", "program": "dft", "energy_above_hull_meV_per_atom": 117, "band_gap_eV": 0.0, "band_gap_with_spin_orbit_eV": 0.0, "magnetic_order": "ferrimagnetic", "kind_of_order_is_decided_in_this_method": false}, "notes_on_the_results": {"notes": ["Both edges belong to the minority spin.", "The remaining notes are on the crystal's structure and ground state.", "The crystal's relaxation began in space group R3 with 34 atoms in the primitive cell, and didn't keep that symmetry.", "The crystal comes out as a metal with its U, which suits insulators: a U favours moments, and an order of charges or orbitals that would open a gap can be missed."]}, "run_times": {"this_property": ["HSE06 single point with band energies, 5 runs (34 atoms, 3×3×3 k-mesh, spin-polarised): from 2.2 min (bands at 11 k-points) to 2.8 min (bands at 15 k-points) on 32 vCPUs (AMD EPYC), summing to 12 min.", "PBEsol+U single point, 2 runs (34 atoms, 8 k-points, spin-polarised): 24 to 37 s each on 4 vCPUs (AMD EPYC).", "PBEsol+U search for the lowest filling of the orbitals (34 atoms, 8 k-points, spin-polarised, light settings): 5.5 min on 4 vCPUs (AMD EPYC).", "Together these used 6.8 vCPU-hours."]}}